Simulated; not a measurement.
{"material": "I4₁md TaAs(001) on Pm-3m MgPd(110)", "family": "joints between two conductors", "design": {"substrate": "MgPd", "film": "TaAs", "fit": 1}, "method": "One abrupt interface between two stoichiometric slabs in vacuum, at 0 K, with the film strained to the substrate. Indices are on the axes of each space group's standard setting. Each crystal was relaxed beforehand in r²SCAN+rVV10 in VASP. The learned potential PET-MAD ranked its faces and endings, and with D3 chose the arrangement, and but for magnetic metals and some other magnets set the film's thinning and inner displacements and each slab's far face, which DFT holds as they are. On earlier builds of our DFT code (PAW, 480 eV, dipole correction), r²SCAN+rVV10 first relaxed up to 6 Å on each side of the interface, and the same atoms of each slab alone, for up to three pairs of endings. The reported pair is the one that then had the highest work of separation less the cost of its two cuts, which is the potential's less what the bare slabs gain in DFT. The (001) of TaAs is cut with its metal outermost. Wherever its bare slab's outer plane isn't yet wholly of As, the method starts that slab again with its outer bilayer slid and turned over, so that each Ta lies over an atom of As in the next bilayer, and each As over one of Ta. The film is then joined to the substrate again. PET-MAD, with D3, tries 48 placings of the two relaxed slabs as rigid bodies, and r²SCAN+rVV10 relaxes the best. That cell ends 0.38 J/m² below the first, so it's reported, and its positions from the learned potential are that placing's. In the reported joined cell, TaAs's outer plane is wholly of As. The other bare slab is the search's own, and may not be its lowest.", "check_against_measurements": {"summary": "The works were compared with published values for 30 pairs. The 6 pairs of solid elements, whose values rest on estimated surface energies, were 0.27 J/m² off (root mean square), but the 24 of a metal on a carbide, nitride or boride, mostly measured as liquid drops and then raised by 28% (the median by which the solid metals' calculated surface energies exceed their liquids' measured surface tensions), were 1.3 J/m² too high on average, and their differences hardly beat predicting none (1.15 against 1.26 J/m²). The work functions of 41 faces, nearly all of elements, were 0.31 eV off, and 0.11 eV too low on average. Works between other compounds, and the distance, are unchecked. About a fifth of the library was added after this comparison: most of its magnets, ordered alloys and semimetals, every crystal of over 24 atoms, and those with Pr, Nd or a noble gas.", "properties": {"work of separation": {"bar": "missed, with an error in a change of 1.18 J/m², against a bar of 0.45 and 1.44 for predicting no change", "least_change_taken_as_resolved": "1.45 J/m²"}, "contact potential": {"bar": "missed, with an error in a change of 0.41 eV, against a bar of 0.30 and 0.82 for predicting no change", "least_change_taken_as_resolved": "0.45 eV"}}}, "warnings": ["Nothing tests how far the two crystals would react in time, or whether this interface could be grown. Other faces, endings or oxygen contents can give very different values."], "caution": "Some of these results are doubtful; see the notes after them.", "substrate": {"formula": "MgPd", "space_group": "Pm-3m", "lattice_lengths_A": [3.142, 3.142, 3.142], "face": "(110)", "cells_in_the_ending": 1, "outer_planes_before_relaxing": "MgPd, MgPd at 2.2 Å", "on_the_relaxed_bare_face": "each element's outermost atom lies at a depth of 0.0 Å for Mg and 0.3 Å for Pd", "bare_work_function_eV": 4.19}, "film": {"formula": "TaAs", "space_group": "I4_1md", "lattice_lengths_A": [3.437, 3.437, 11.67], "face": "(001)", "cells_in_the_ending": 1, "outer_planes_before_relaxing": "Ta, As at 1.0 Å, Ta at 2.9 Å", "on_the_relaxed_bare_face": "each element's outermost atom lies at a depth of 0.0 Å for As and 1.1 Å for Ta", "note": "The lattice lengths are the unstrained crystal's, and the bare levels the strained film's.", "bare_work_function_eV": 4.31}, "fit": "6 cells of TaAs(001) on 5 of MgPd(110), with [2-10] along [1-1-2], in 69.8 Å² and 108 atoms; the film is strained by +2.2% and −3.6% in the plane and +0.9% along its normal", "values": {"work_of_separation_J_per_m2": 1.41, "shortest_distance_across_A": 2.49, "contact_potential_eV": 0.12}, "standard_errors": {}, "definitions": {"work_of_separation_J_per_m2": "The energy to part the interface into two relaxed slabs, with the film still strained.", "shortest_distance_across_A": "The shortest distance between an atom of the substrate and one of the film.", "contact_potential_eV": "The film's work function less the substrate's, on the bare faces that join."}, "search": ["the learned potential PET-MAD, with D3's dispersion, relaxed 32 placings, and has a work of separation of 3.54 J/m² for the first joined cell, against its own bare slabs", "MgPd ends, before relaxing and in one cell of its face, in MgPd, MgPd at 2.2 Å", "TaAs ends, before relaxing and in one cell of its face, in Ta, As at 1.0 Å, Ta at 2.9 Å"], "other_endings": [], "bonding": "shortest distance across 2.49 Å (As–Pd, the film's atom first); contacts within 1.17 times their covalent radii and 0.7 Å of both atoms' shortest: As–Pd 8.6 per nm² at 2.49–2.70 Å, As–Mg 5.7 per nm² at 2.61–2.65 Å, Ta–Mg 1.4 per nm² at 3.25 Å, Ta–Pd 1.4 per nm² at 3.37 Å", "structure": {"cell_A": [[-6.284, 4.444, 0.0], [-3.142, -8.887, 0.0], [0.0, 0.0, 38.4]], "symbols": "Mg Pd Mg Pd Mg Pd Mg Pd Mg Pd Mg Pd Mg Pd Mg Pd Mg Pd Mg Pd Mg Pd Mg Pd Mg Pd Mg Pd Mg Pd Mg Pd Mg Pd Mg Pd Mg Pd Mg Pd Mg Pd Mg Pd Mg Pd Mg Pd Mg Pd Mg Pd Mg Pd Mg Pd Mg Pd Mg Pd As Ta As Ta As Ta As Ta As Ta As Ta As Ta As Ta As Ta As Ta As Ta As Ta As Ta As Ta As Ta As Ta As Ta As Ta As Ta As Ta As Ta As Ta As Ta As Ta", "substrate_atoms": 60, "positions_from_the_learned_potential_A": [[-6.28, -2.22, 7.51], [-4.71, -4.44, 7.74], [-6.28, -4.45, 9.84], [-4.71, -2.22, 9.8], [-6.28, -2.22, 12.02], [-4.71, -4.44, 12.02], [-6.28, -4.44, 14.27], [-4.71, -2.22, 14.22], [-6.28, -2.22, 16.45], [-4.71, -4.44, 16.51], [-6.28, -4.44, 18.88], [-4.71, -2.22, 18.55], [-6.28, 2.22, 7.51], [-4.71, 0.0, 7.74], [-6.28, -0.0, 9.84], [-4.71, 2.22, 9.8], [-6.28, 2.22, 12.02], [-4.71, -0.0, 12.02], [-6.28, 0.0, 14.27], [-4.71, 2.22, 14.22], [-6.28, 2.22, 16.45], [-4.71, 0.0, 16.51], [-6.28, 0.0, 18.88], [-4.71, 2.23, 18.55], [-3.14, -2.22, 7.51], [-1.57, -4.44, 7.74], [-3.14, -4.45, 9.84], [-1.57, -2.22, 9.8], [-3.14, -2.22, 12.02], [-1.57, -4.44, 12.02], [-3.14, -4.44, 14.27], [-1.57, -2.22, 14.22], [-3.14, -2.22, 16.45], [-1.57, -4.44, 16.51], [-3.14, -4.44, 18.88], [-1.57, -2.22, 18.55], [-6.28, -6.66, 7.51], [-1.57, 0.0, 7.74], [-3.14, -0.0, 9.84], [-4.71, -6.67, 9.8], [-6.28, -6.67, 12.02], [-1.57, -0.0, 12.02], [-3.14, 0.0, 14.27], [-4.71, -6.66, 14.22], [-6.28, -6.66, 16.45], [-1.57, 0.0, 16.51], [-3.14, 0.0, 18.88], [-4.71, -6.66, 18.55], [-3.14, -6.66, 7.51], [-7.86, -4.44, 7.74], [-6.28, 4.44, 9.84], [-7.86, -2.22, 9.8], [-3.14, -6.67, 12.02], [-7.86, -4.44, 12.02], [-3.14, -8.89, 14.27], [-7.86, -2.22, 14.22], [-3.14, -6.66, 16.45], [-7.86, -4.44, 16.51], [-3.14, -8.88, 18.88], [-7.86, -2.22, 18.55], [-5.51, 3.67, 30.89], [-1.58, -0.03, 29.9], [-4.72, 2.19, 27.91], [-0.8, -1.51, 26.93], [-6.3, 1.45, 25.0], [-2.37, -2.25, 23.99], [-5.51, 3.68, 21.17], [-3.16, -4.47, 22.27], [-7.08, -0.77, 30.89], [-3.15, -4.48, 29.9], [-6.29, -2.25, 27.91], [-2.37, -5.95, 26.93], [-7.87, -2.99, 25.0], [-3.94, -6.7, 23.99], [-2.37, -2.25, 21.17], [-7.87, -2.99, 22.27], [-2.37, -2.25, 30.89], [-4.72, -1.51, 29.9], [-1.58, -3.73, 27.91], [-3.94, -2.99, 26.93], [-3.15, -4.47, 25.0], [-5.51, -3.73, 23.99], [-5.51, -3.73, 21.17], [-6.3, -5.95, 22.27], [-3.94, 0.71, 30.89], [-6.29, 1.45, 29.9], [-3.15, -0.77, 27.91], [-5.51, -0.03, 26.93], [-4.72, -1.51, 25.0], [-7.08, -0.77, 23.99], [-3.94, -6.69, 21.17], [-4.73, -1.51, 22.27], [-3.94, -6.7, 30.89], [-6.29, -5.96, 29.9], [-3.15, -8.18, 27.91], [-2.37, 1.45, 26.93], [-1.58, -0.03, 25.0], [-3.94, 0.71, 23.99], [-3.94, 0.71, 21.17], [-6.3, 1.45, 22.27], [-5.51, -3.73, 30.89], [-7.86, -2.99, 29.9], [-4.72, -5.21, 27.91], [-7.08, -4.47, 26.93], [-6.3, -5.95, 25.0], [-5.51, 3.67, 23.99], [-7.08, -0.77, 21.17], [-1.58, -0.03, 22.27]], "relaxed_positions_A": [[-6.28, -2.22, 7.51], [-4.71, -4.44, 7.74], [-6.28, -4.45, 9.84], [-4.71, -2.22, 9.8], [-6.28, -2.22, 12.02], [-4.71, -4.44, 12.02], [-6.28, -4.44, 14.26], [-4.71, -2.23, 14.25], [-6.28, -2.22, 16.51], [-4.71, -4.45, 16.5], [-6.39, -4.48, 18.65], [-4.73, -2.28, 18.72], [-6.28, 2.22, 7.51], [-4.71, 0.0, 7.74], [-6.28, -0.0, 9.84], [-4.71, 2.22, 9.8], [-6.28, 2.22, 12.02], [-4.71, 0.0, 12.02], [-6.29, -0.0, 14.26], [-4.71, 2.22, 14.24], [-6.22, 2.23, 16.5], [-4.69, -0.03, 16.45], [-6.17, 0.03, 18.66], [-4.71, 2.22, 19.01], [-3.14, -2.22, 7.51], [-1.57, -4.44, 7.74], [-3.14, -4.45, 9.84], [-1.57, -2.22, 9.8], [-3.14, -2.22, 12.02], [-1.57, -4.44, 12.02], [-3.14, -4.44, 14.26], [-1.57, -2.22, 14.26], [-3.14, -2.25, 16.5], [-1.57, -4.43, 16.51], [-3.14, -4.44, 18.84], [-1.48, -2.19, 18.62], [-6.28, -6.66, 7.51], [-1.57, 0.0, 7.74], [-3.14, -0.0, 9.84], [-4.71, -6.67, 9.8], [-6.28, -6.67, 12.02], [-1.57, 0.0, 12.02], [-3.15, -0.0, 14.24], [-4.71, -6.67, 14.25], [-6.35, -6.67, 16.49], [-1.57, 0.0, 16.43], [-3.11, -0.09, 18.66], [-4.8, -6.68, 18.6], [-3.14, -6.66, 7.51], [-7.86, -4.44, 7.74], [-6.28, 4.44, 9.84], [-7.86, -2.22, 9.8], [-3.14, -6.67, 12.02], [-7.86, -4.44, 12.02], [-3.14, -8.89, 14.23], [-7.86, -2.21, 14.25], [-3.14, -6.64, 16.49], [-7.88, -4.41, 16.45], [-3.17, -8.78, 18.66], [-7.84, -2.16, 18.71], [-5.51, 3.67, 30.66], [-1.58, -0.03, 29.68], [-4.72, 2.19, 27.69], [-0.8, -1.51, 26.7], [-6.29, 1.45, 24.76], [-2.36, -2.25, 23.8], [-5.5, 3.67, 21.02], [-3.16, -4.46, 22.09], [-7.08, -0.77, 30.66], [-3.15, -4.48, 29.68], [-6.29, -2.25, 27.69], [-2.37, -5.96, 26.7], [-7.88, -3.0, 24.77], [-3.95, -6.7, 23.8], [-2.42, -2.27, 20.92], [-7.86, -3.0, 21.99], [-2.37, -2.25, 30.66], [-4.72, -1.51, 29.68], [-1.58, -3.73, 27.69], [-3.94, -2.99, 26.7], [-3.16, -4.47, 24.77], [-5.53, -3.72, 23.8], [-5.42, -3.67, 20.93], [-6.24, -5.92, 21.97], [-3.94, 0.71, 30.66], [-6.29, 1.45, 29.68], [-3.15, -0.77, 27.69], [-5.51, -0.03, 26.7], [-4.72, -1.51, 24.77], [-7.06, -0.78, 23.8], [-3.91, -6.66, 20.92], [-4.75, -1.48, 21.99], [-3.94, -6.7, 30.66], [-6.29, -5.96, 29.68], [-3.15, -8.18, 27.69], [-2.37, 1.45, 26.7], [-1.58, -0.03, 24.77], [-3.94, 0.71, 23.79], [-3.97, 0.74, 21.02], [-6.37, 1.44, 21.96], [-5.51, -3.74, 30.66], [-7.86, -2.99, 29.68], [-4.72, -5.21, 27.69], [-7.08, -4.47, 26.7], [-6.3, -5.95, 24.76], [-5.51, 3.67, 23.79], [-7.19, -0.81, 20.92], [-1.59, -0.02, 22.02]], "largest_force_eV_per_A": 0.041}, "notes_on_the_results": {"warnings": ["TaAs has few states at its Fermi level, which its faces, strain or doping can therefore move, and it's calculated without spin–orbit coupling.", "The joined cell has rearranged, moving an atom of Ta in TaAs by 2.1 Å, and another search could end elsewhere.", "Alone, the slab of TaAs has rearranged, moving an atom of Ta by 2.1 Å, much as in the joined cell. Its bare levels are that slab's, and the work is measured against it.", "The new slab is one more start, and not a search of the face's reconstructions, and the second joined cell is one more placing. A lower joined cell would have a higher work, and could have another line-up and dipole. The comparison with measurements had each search's own bare slabs and joined cell, so it doesn't test a work that is found this way."]}, "run_times": ["structure search with the learned potential PET-MAD and D3 (108 atoms): 110 s on 16 vCPUs (Intel Xeon).", "r²SCAN+rVV10 relaxation of a slab in our DFT code, 3 runs (48 to 108 atoms): 48 to 196 s each on 16 vCPUs (Intel Xeon).", "r²SCAN+rVV10 single point of a slab in our DFT code (108 atoms): 435 s on 60 vCPUs (Intel Xeon).", "r²SCAN+rVV10 single point of a slab in our DFT code, 2 runs (48 to 60 atoms): 87 to 243 s each on 16 vCPUs (Intel Xeon).", "r²SCAN+rVV10 single point of a slab in our DFT code, 5 runs (48 to 108 atoms): 51 to 396 s each on 16 vCPUs (AMD EPYC).", "r²SCAN+rVV10 relaxation of a slab in our DFT code, 2 runs (48 to 108 atoms): 68 to 311 s each on 8 vCPUs (AMD EPYC, Intel Xeon).", "search of a film's placings with the learned potential PET-MAD and D3 (108 atoms): 48 s on 16 vCPUs (AMD EPYC)."]}